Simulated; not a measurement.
{"formula": "SbCl5", "space_group": "P2_1/c", "property": "relaxed structure and formation energy", "method": {"name": "r²SCAN+rVV10", "program": "dft", "known_error": "On crystals of molecules or chains in our tests, it missed measured formation enthalpies by 0.07 eV per atom and volumes by 3% on average. Its competing phases and elements may have used any of our builds. Put on one zero, their energies agreed within 0.13 meV per atom in nine of ten, but about one magnetic run in fifty ended in another state."}, "notes": ["A learned potential took the relaxation's first steps, and DFT finished it. No distortion of lower symmetry was looked for, except any that an order of spins or orbitals brings, so the crystal may be unstable against one.", "The values with spin–orbit coupling rest on a further run, with no atom moved. All the others leave it out.", "The hull is built from a list of measured and predicted phases of these elements, in the same method. Most of those were relaxed by a learned potential and then loosely by DFT, which in a few left the potential's cell as it was.", "The cohesive energy is relative to free atoms, and not to free molecules.", "A label such as Sb1 counts that element's sites, in the structure's order.", "The formation energy is relative to rhombohedral Sb and Cl₂ molecules.", "In a crystal of molecules, the gap in r²SCAN+rVV10 was typically 35 to 45% narrower than by G₀W₀ in our tests."], "structure": {"cell": {"a": 9.493, "b": 11.783, "c": 12.185, "beta": 108.48}, "sites": [["Sb", "4e", 0.1237, 0.1318, 0.3142], ["Sb", "4e", 0.3172, 0.6288, 0.2961], ["Cl", "4e", 0.0934, 0.5144, 0.1611], ["Cl", "4e", 0.0995, 0.2458, 0.4641], ["Cl", "4e", 0.0967, 0.7468, 0.3201], ["Cl", "4e", 0.1044, 0.0182, 0.1526], ["Cl", "4e", 0.2892, 0.2443, 0.7721], ["Cl", "4e", 0.29, 0.5175, 0.4464], ["Cl", "4e", 0.289, 0.0086, 0.4407], ["Cl", "4e", 0.2957, 0.7429, 0.1352], ["Cl", "4e", 0.4771, 0.5015, 0.2511], ["Cl", "4e", 0.4849, 0.7507, 0.4209]], "relaxed_in": "r²SCAN+rVV10", "before_relaxation": {"source": "a measured one from the Crystallography Open Database", "space_group": "P2_1/c", "cell": {"a": 9.524, "b": 11.869, "c": 12.197, "beta": 108.28}, "sites": [["Sb", "4e", 0.1242, 0.1287, 0.314], ["Sb", "4e", 0.3165, 0.6283, 0.2983], ["Cl", "4e", 0.0914, 0.5145, 0.1626], ["Cl", "4e", 0.0975, 0.2417, 0.4604], ["Cl", "4e", 0.0973, 0.7427, 0.3209], ["Cl", "4e", 0.1044, 0.0181, 0.1538], ["Cl", "4e", 0.2844, 0.2477, 0.7703], ["Cl", "4e", 0.2869, 0.5177, 0.4449], ["Cl", "4e", 0.2885, 0.0092, 0.4387], ["Cl", "4e", 0.2944, 0.7394, 0.1386], ["Cl", "4e", 0.472, 0.5018, 0.2521], ["Cl", "4e", 0.4825, 0.7474, 0.4214]]}}, "values": {"formation_energy_eV_per_atom": -0.908, "energy_above_hull_meV_per_atom": 0, "cohesive_energy_eV_per_atom": 2.47, "band_gap_eV": 2.05, "gap_is_direct": true, "least_direct_gap_eV": 2.05, "density_g_per_cm3": 3.07, "volume_Å3_per_atom": 26.93, "magnetic_order": "none", "formation_energy_with_spin_orbit_eV_per_atom": -0.902, "band_gap_with_spin_orbit_eV": 2.05, "least_direct_gap_with_spin_orbit_eV": 2.05, "dimensions_of_bonding": 0, "is_polar": false, "nearest_neighbours_Å": {"Sb–Cl": 2.32}, "neighbours": {"Sb1 and Sb2": "6 Cl at 2.32 to 2.61 Å", "Cl1 and Cl3": "2 Sb at 2.58 to 2.61 Å (100° apart)", "Cl2, Cl4, Cl5, Cl6, Cl7, Cl8, Cl9 and Cl10": "1 Sb at 2.32 to 2.34 Å"}, "shortest_distances_of_other_pairs_Å": {"Sb–Sb": 3.97}, "lowest_mixture_of_other_formulas": [{"formula": "SbCl11", "space_group": "P-1", "share_of_atoms": 0.5, "formation_energy_eV_per_atom": -0.516, "structure_is_from": "Alexandria"}, {"formula": "SbCl3", "space_group": "Pnma", "share_of_atoms": 0.5, "formation_energy_eV_per_atom": -1.099, "structure_is_from": "the Materials Project"}], "energy_above_that_mixture_meV_per_atom": -100}, "measured": ["Measured at an unlisted temperature: a = 9.524 Å, b = 11.869 Å, c = 12.197 Å and β = 108.28° (Haupt and Seppelt, Zeitschrift für anorganische und allgemeine Chemie 628, 729, 2002; COD 1535165). The relaxed volume is 1.3% smaller. In the measured cell, the relaxed fractional coordinates put every atom within 0.07 Å of its measured place.", "Measured: volume 27.27 Å³/atom (diffraction)."], "notes_on_the_results": {"notes": ["Through its 6 Cl, each Sb shares an edge with 1 Sb.", "The strongest bonds, judged by their lengths, form separate Sb₂Cl₁₀ groups, and the shortest contact between those is Cl–Cl at 3.45 Å.", "Only estimates put some other structures of this formula higher, so one may still be lower. They rest partly on a stored DFT result in the DFT code's r²SCAN+D4, shifted by a fit to the scale of the DFT code's r²SCAN+rVV10, and partly on a structure that a learned potential relaxed, and DFT didn't. The nearest are in space groups P6_3/mmc and Pmmn, and are estimated to lie about 20 and 25 meV per atom higher.", "The relaxed crystal is itself among the listed phases, one from the Materials Project, and the Materials Project or the COD lists a sample in its space group.", "No moments survive from a start with parallel spins.", "The band gap is direct, at Γ."]}, "run_times": {"relaxation_and_ground_state": ["The learned potential PET-MAD, first guess at the structure, which DFT may not use (48 atoms): 16 s on 4 vCPUs (AMD EPYC).", "r²SCAN+rVV10 single point, 2 runs (48 atoms): 23 s (6 k-points) and 53 s (12 k-points, spin-polarised) on 4 vCPUs (Intel Xeon 6975P-C).", "r²SCAN+rVV10 relaxation, 2 runs (48 atoms): 16 s (36 k-points, 2 steps) and 37 s (12 k-points, 7 steps) on 16 vCPUs.", "r²SCAN+rVV10 single point with band energies (48 atoms, 12 k-points, bands at 38 k-points): 45 s on 16 vCPUs (Intel Xeon).", "r²SCAN+rVV10 single point with band energies (48 atoms, 12 k-points, bands at 5 k-points): 38 s on 4 vCPUs (Intel Xeon Platinum 8375C).", "r²SCAN+rVV10+SOC single point with band energies (48 atoms, 6 k-points, bands at 10 k-points): 4 s on one H100 GPU.", "Together these used 35 vCPU-minutes and 4 s of an H100."]}}